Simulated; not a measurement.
{"material": "Si/Si₀.₇₅Ge₀.₂₅ on Si(001)", "family": "junctions of silicon, germanium and tin", "design": {"substrate": "Si", "face": "001", "first": "Si", "second": "Si0.75Ge0.25"}, "junction": "Si/Si₀.₇₅Ge₀.₂₅ on Si(001)", "substrate": "Si", "face": "001", "method": "VASP. Each layer is strained to the substrate's lattice and relaxed in r²SCAN+rVV10. Its band edges are HSE06's, plus the shift that spin–orbit coupling gives the valence edge in r²SCAN. A superlattice of the two, relaxed in r²SCAN, lines them up. An alloy's conduction edge is the centre of its lowest unfolded valley. Its valence edge comes from the centre of its cell's three top levels, split again by the standard three-band formula, with its parents' calculated splitting under this strain and the cell's own strength of spin–orbit coupling.", "check_against_measurements": {"summary": "Against 19 measured junctions on (001), the barrier for holes missed by 0.10 eV on average, which passed narrowly. Most were measured by only one laboratory each, 17 have pure silicon as one side, and only three differ in tin, by up to 10%. The four barriers for electrons all join silicon to alloys with at most 35% germanium, so those in germanium-rich or tin alloys are unchecked, as are junctions of germanium with its tin alloys, the (110) face and the gaps.", "properties": {"barrier for holes": {"bar": "met", "least_change_taken_as_resolved": "0.2 eV"}, "barrier for electrons": {"bar": "missed, with only four measured junctions against the six needed, though those were 0.05 eV off on average", "least_change_taken_as_resolved": "0.2 eV"}}}, "limits": "The atoms are at rest and the interfaces abrupt. Each layer is taken as coherent and uniform, whether or not it could be grown so. This method's gaps are mostly too small, by up to about 0.3 eV in cubic III–V compounds, 0.5 in cubic II–VI ones and 0.9 in ZnO, so it can close a narrow gap that is really open. Against the centre of the top levels in cells of 256 atoms, in r²SCAN without spin–orbit coupling, an alloy's valence edge was mostly within 0.04 eV, but up to 0.12 too low in alloys of very unlike anions, whose highest, partly localised level lay up to 0.18 above it. The small cell also mixes the valleys, so the conduction edge can lie 0.3 eV above the cell's lowest level, and is then uncertain by about 0.1.", "definition": "A barrier is the step in energy that a carrier meets in passing from the first layer into the second, as the mean of the superlattice's two interfaces. For electrons it is the second layer's conduction edge less the first's, and for holes the first layer's valence edge less the second's.", "barriers_eV": {"HSE06": {"electrons": 0.077, "holes": -0.24}, "HSE06 with spin–orbit coupling": {"electrons": 0.077, "holes": -0.264}}, "alignment_as_calculated": "of type II, with electrons in the first layer and holes in the second, whose edges lie 0.86 eV apart, though its smaller barrier is near enough to zero for the method's error to change the type", "first_layer": {"material": "Si", "cell": "four atoms", "unstrained_a_by_Vegards_law_A": 5.432, "mean_strain_in_plane_percent": 0.0, "strain_along_growth_axis_percent": 0.0, "mean_tensile_stress_in_plane_GPa": 0.0, "mean_bond_lengths_A": {"Si–Si": 2.352}, "band_gap_eV": {"HSE06": 1.138, "HSE06 with spin–orbit coupling": 1.123}, "HSE06_valleys_above_conduction_edge_eV": {"Δ": [-0.0, -0.0, 0.0], "X": [0.15, 0.15, 0.15], "L": [1.1, 1.1, 1.1, 1.1], "Γ": [2.18]}, "r2SCAN_splitting_of_top_two_valence_bands_eV": 0.0, "structure_before_relaxing": {"cell_A": [[3.841, 0.0, 0.0], [0.0, 3.841, 0.0], [0.0, 0.0, 5.432]], "symbols": ["Si", "Si", "Si", "Si"], "positions_A": [[0.0, 0.0, 0.679], [1.92, 0.0, 2.037], [1.92, 1.92, 3.395], [0.0, 1.92, 4.753]]}, "structure_after_relaxing": {"cell_A": [[3.841, 0.0, 0.0], [0.0, 3.841, 0.0], [0.0, 0.0, 5.432]], "symbols": ["Si", "Si", "Si", "Si"], "positions_A": [[0.0, 0.0, 0.679], [1.92, 0.0, 2.037], [1.92, 1.92, 3.395], [0.0, 1.92, 4.753]]}}, "second_layer": {"material": "Si0.75Ge0.25", "cell": "one special quasirandom structure of 32 atoms", "unstrained_a_by_Vegards_law_A": 5.486, "mean_strain_in_plane_percent": -0.98, "strain_along_growth_axis_percent": 0.56, "mean_tensile_stress_in_plane_GPa": -1.6, "mean_bond_lengths_A": {"Ge–Ge": 2.42, "Si–Ge": 2.38, "Si–Si": 2.348}, "band_gap_eV": {"HSE06": 0.975, "HSE06 with spin–orbit coupling": 0.935}, "HSE06_valleys_above_conduction_edge_eV": {"Δ": [0.0, 0.0, 0.12], "X": [0.1, 0.12, 0.21], "L": [0.86, 0.87, 0.86, 0.87], "Γ": [2.13]}, "splitting_of_top_two_valence_bands_from_its_parents_under_this_strain_eV": 0.054, "small_cells_own_highest_level_above_the_valence_edge_eV": -0.001, "structure_before_relaxing": {"cell_A": [[7.682, 0.0, 0.0], [0.0, 7.682, 0.0], [0.0, 0.0, 11.074]], "symbols": ["Si", "Si", "Si", "Ge", "Ge", "Si", "Si", "Si", "Si", "Si", "Si", "Si", "Ge", "Si", "Ge", "Si", "Si", "Si", "Si", "Si", "Ge", "Si", "Si", "Si", "Si", "Ge", "Ge", "Si", "Si", "Ge", "Si", "Si"], "positions_A": [[0.0, 0.0, 0.692], [1.92, 0.0, 2.076], [1.92, 1.92, 3.461], [0.0, 1.92, 4.845], [0.0, 0.0, 6.229], [1.92, 0.0, 7.614], [1.92, 1.92, 8.998], [0.0, 1.92, 10.382], [0.0, 3.841, 0.692], [1.92, 3.841, 2.076], [1.92, 5.762, 3.461], [0.0, 5.762, 4.845], [0.0, 3.841, 6.229], [1.92, 3.841, 7.614], [1.92, 5.762, 8.998], [0.0, 5.762, 10.382], [3.841, 0.0, 0.692], [5.762, 0.0, 2.076], [5.762, 1.92, 3.461], [3.841, 1.92, 4.845], [3.841, 0.0, 6.229], [5.762, 0.0, 7.614], [5.762, 1.92, 8.998], [3.841, 1.92, 10.382], [3.841, 3.841, 0.692], [5.762, 3.841, 2.076], [5.762, 5.762, 3.461], [3.841, 5.762, 4.845], [3.841, 3.841, 6.229], [5.762, 3.841, 7.614], [5.762, 5.762, 8.998], [3.841, 5.762, 10.382]]}, "structure_after_relaxing": {"cell_A": [[7.682, 0.0, 0.0], [0.0, 7.682, 0.0], [0.0, 0.0, 11.033]], "symbols": ["Si", "Si", "Si", "Ge", "Ge", "Si", "Si", "Si", "Si", "Si", "Si", "Si", "Ge", "Si", "Ge", "Si", "Si", "Si", "Si", "Si", "Ge", "Si", "Si", "Si", "Si", "Ge", "Ge", "Si", "Si", "Ge", "Si", "Si"], "positions_A": [[0.004, 0.008, 0.696], [1.928, -0.003, 2.059], [1.948, 1.92, 3.406], [0.002, 1.912, 4.779], [0.003, -0.018, 6.235], [1.925, 0.024, 7.614], [1.925, 1.92, 8.973], [0.011, 1.918, 10.343], [0.024, 3.835, 0.669], [1.924, 3.845, 2.053], [1.925, 5.763, 3.429], [0.031, 5.769, 4.81], [0.024, 3.858, 6.206], [1.948, 3.817, 7.593], [1.928, 5.762, 8.978], [-0.015, 5.765, 10.369], [3.837, 0.003, 0.69], [5.754, 0.023, 2.045], [5.732, 1.9, 3.431], [3.836, 1.936, 4.802], [3.838, 0.006, 6.212], [5.757, -0.003, 7.631], [5.759, 1.901, 8.999], [3.832, 1.914, 10.348], [3.818, 3.839, 0.665], [5.759, 3.816, 2.037], [5.758, 5.783, 3.456], [3.81, 5.745, 4.829], [3.817, 3.833, 6.185], [5.732, 3.844, 7.61], [5.755, 5.782, 9.005], [3.857, 5.769, 10.373]]}}, "superlattice_before_relaxing": {"cell_A": [[7.682, 0.0, 0.0], [0.0, 7.682, 0.0], [0.0, 0.0, 32.846]], "symbols": ["Si", "Si", "Si", "Si", "Si", "Si", "Si", "Si", "Si", "Si", "Si", "Si", "Si", "Si", "Si", "Si", "Si", "Si", "Si", "Si", "Si", "Si", "Si", "Si", "Si", "Si", "Si", "Si", "Si", "Si", "Si", "Si", "Si", "Si", "Si", "Si", "Si", "Si", "Si", "Si", "Si", "Si", "Si", "Si", "Si", "Si", "Si", "Si", "Si", "Si", "Si", "Ge", "Ge", "Si", "Si", "Si", "Si", "Si", "Si", "Si", "Ge", "Si", "Ge", "Si", "Si", "Si", "Si", "Si", "Ge", "Si", "Si", "Si", "Si", "Ge", "Ge", "Si", "Si", "Ge", "Si", "Si", "Si", "Si", "Si", "Ge", "Si", "Si", "Si", "Si", "Si", "Si", "Si", "Si", "Si", "Ge", "Ge", "Si"], "positions_A": [[0.0, 0.0, 0.679], [1.92, 0.0, 2.037], [1.92, 1.92, 3.395], [0.0, 1.92, 4.753], [0.0, 0.0, 6.111], [1.92, 0.0, 7.469], [1.92, 1.92, 8.827], [0.0, 1.92, 10.185], [0.0, 0.0, 11.543], [1.92, 0.0, 12.901], [1.92, 1.92, 14.259], [0.0, 1.92, 15.617], [0.0, 3.841, 0.679], [1.92, 3.841, 2.037], [1.92, 5.762, 3.395], [0.0, 5.762, 4.753], [0.0, 3.841, 6.111], [1.92, 3.841, 7.469], [1.92, 5.762, 8.827], [0.0, 5.762, 10.185], [0.0, 3.841, 11.543], [1.92, 3.841, 12.901], [1.92, 5.762, 14.259], [0.0, 5.762, 15.617], [3.841, 0.0, 0.679], [5.762, 0.0, 2.037], [5.762, 1.92, 3.395], [3.841, 1.92, 4.753], [3.841, 0.0, 6.111], [5.762, 0.0, 7.469], [5.762, 1.92, 8.827], [3.841, 1.92, 10.185], [3.841, 0.0, 11.543], [5.762, 0.0, 12.901], [5.762, 1.92, 14.259], [3.841, 1.92, 15.617], [3.841, 3.841, 0.679], [5.762, 3.841, 2.037], [5.762, 5.762, 3.395], [3.841, 5.762, 4.753], [3.841, 3.841, 6.111], [5.762, 3.841, 7.469], [5.762, 5.762, 8.827], [3.841, 5.762, 10.185], [3.841, 3.841, 11.543], [5.762, 3.841, 12.901], [5.762, 5.762, 14.259], [3.841, 5.762, 15.617], [0.004, 0.008, 16.992], [1.928, 7.679, 18.355], [1.948, 1.92, 19.702], [0.002, 1.912, 21.075], [0.003, 7.664, 22.531], [1.925, 0.024, 23.91], [1.925, 1.92, 25.269], [0.011, 1.918, 26.639], [0.024, 3.835, 16.965], [1.924, 3.845, 18.349], [1.925, 5.763, 19.725], [0.031, 5.769, 21.106], [0.024, 3.858, 22.502], [1.948, 3.817, 23.889], [1.928, 5.762, 25.274], [7.667, 5.765, 26.665], [3.837, 0.003, 16.986], [5.754, 0.023, 18.341], [5.732, 1.9, 19.727], [3.836, 1.936, 21.098], [3.838, 0.006, 22.508], [5.757, 7.679, 23.927], [5.759, 1.901, 25.295], [3.832, 1.914, 26.644], [3.818, 3.839, 16.961], [5.759, 3.816, 18.333], [5.758, 5.783, 19.752], [3.81, 5.745, 21.125], [3.817, 3.833, 22.481], [5.732, 3.844, 23.906], [5.755, 5.782, 25.301], [3.857, 5.769, 26.669], [0.004, 0.008, 28.025], [1.928, 7.679, 29.388], [1.948, 1.92, 30.736], [0.002, 1.912, 32.108], [0.024, 3.835, 27.999], [1.924, 3.845, 29.382], [1.925, 5.763, 30.758], [0.031, 5.769, 32.139], [3.837, 0.003, 28.019], [5.754, 0.023, 29.374], [5.732, 1.9, 30.76], [3.836, 1.936, 32.131], [3.818, 3.839, 27.994], [5.759, 3.816, 29.366], [5.758, 5.783, 30.785], [3.81, 5.745, 32.158]]}, "superlattice_after_relaxing": {"cell_A": [[7.682, 0.0, 0.0], [0.0, 7.682, 0.0], [0.0, 0.0, 32.846]], "symbols": ["Si", "Si", "Si", "Si", "Si", "Si", "Si", "Si", "Si", "Si", "Si", "Si", "Si", "Si", "Si", "Si", "Si", "Si", "Si", "Si", "Si", "Si", "Si", "Si", "Si", "Si", "Si", "Si", "Si", "Si", "Si", "Si", "Si", "Si", "Si", "Si", "Si", "Si", "Si", "Si", "Si", "Si", "Si", "Si", "Si", "Si", "Si", "Si", "Si", "Si", "Si", "Ge", "Ge", "Si", "Si", "Si", "Si", "Si", "Si", "Si", "Ge", "Si", "Ge", "Si", "Si", "Si", "Si", "Si", "Ge", "Si", "Si", "Si", "Si", "Ge", "Ge", "Si", "Si", "Ge", "Si", "Si", "Si", "Si", "Si", "Ge", "Si", "Si", "Si", "Si", "Si", "Si", "Si", "Si", "Si", "Ge", "Ge", "Si"], "positions_A": [[0.011, -0.02, 0.688], [1.925, 0.001, 2.041], [1.921, 1.922, 3.394], [-0.002, 1.921, 4.746], [-0.001, -0.0, 6.105], [1.92, 0.0, 7.464], [1.921, 1.92, 8.824], [-0.001, 1.921, 10.182], [-0.002, 0.0, 11.538], [1.919, -0.001, 12.89], [1.919, 1.915, 14.247], [0.009, 1.915, 15.617], [0.006, 3.86, 0.68], [1.924, 3.839, 2.033], [1.924, 5.759, 3.392], [-0.001, 5.76, 4.746], [-0.001, 3.841, 6.106], [1.92, 3.841, 7.465], [1.921, 5.761, 8.824], [-0.001, 5.761, 10.182], [-0.001, 3.841, 11.541], [1.919, 3.842, 12.9], [1.917, 5.768, 14.253], [0.004, 5.768, 15.623], [3.831, 0.002, 0.667], [5.757, -0.004, 2.021], [5.761, 1.92, 3.38], [3.844, 1.921, 4.748], [3.842, 0.001, 6.107], [5.762, -0.0, 7.466], [5.761, 1.921, 8.824], [3.842, 1.921, 10.183], [3.843, -0.0, 11.54], [5.762, 0.001, 12.902], [5.763, 1.92, 14.265], [3.831, 1.917, 15.612], [3.836, 3.838, 0.66], [5.759, 3.844, 2.021], [5.758, 5.761, 3.387], [3.842, 5.761, 4.751], [3.842, 3.84, 6.108], [5.762, 3.841, 7.466], [5.761, 5.761, 8.823], [3.842, 5.761, 10.183], [3.842, 3.841, 11.543], [5.763, 3.841, 12.904], [5.764, 5.762, 14.262], [3.836, 5.766, 15.608], [0.003, 0.004, 16.993], [1.931, 7.678, 18.35], [1.95, 1.919, 19.699], [0.001, 1.912, 21.07], [0.003, 7.665, 22.533], [1.926, 0.025, 23.914], [1.925, 1.921, 25.274], [0.011, 1.918, 26.644], [0.029, 3.839, 16.964], [1.925, 3.846, 18.35], [1.926, 5.764, 19.724], [0.032, 5.77, 21.105], [0.025, 3.858, 22.502], [1.949, 3.816, 23.892], [1.928, 5.761, 25.28], [7.666, 5.765, 26.671], [3.837, -0.002, 16.974], [5.75, 0.017, 18.335], [5.73, 1.9, 19.717], [3.837, 1.936, 21.096], [3.838, 0.007, 22.51], [5.756, 7.68, 23.933], [5.758, 1.901, 25.302], [3.831, 1.914, 26.651], [3.811, 3.844, 16.954], [5.757, 3.822, 18.325], [5.756, 5.783, 19.753], [3.809, 5.745, 21.127], [3.817, 3.833, 22.482], [5.731, 3.844, 23.911], [5.754, 5.782, 25.309], [3.857, 5.769, 26.679], [0.005, 0.008, 28.029], [1.924, 7.679, 29.399], [1.945, 1.922, 30.746], [0.006, 1.916, 32.14], [0.024, 3.834, 28.005], [1.924, 3.845, 29.39], [1.92, 5.761, 30.769], [0.03, 5.765, 32.162], [3.836, 0.005, 28.03], [5.758, 0.025, 29.379], [5.737, 1.896, 30.774], [3.834, 1.917, 32.141], [3.818, 3.838, 28.003], [5.759, 3.814, 29.377], [5.763, 5.787, 30.79], [3.812, 5.764, 32.16]]}, "run_times": ["r²SCAN+rVV10 relaxation of a strained layer in VASP, 2 runs (4 to 32 atoms): 43 to 1,002 s each on 16 vCPUs (AMD EPYC, Intel Xeon).", "r²SCAN and HSE06 levels of a strained layer in VASP, 2 runs (4 to 32 atoms): 32 to 1,385 s each on 16 vCPUs (AMD EPYC, Intel Xeon).", "r²SCAN levels of a strained layer, without and with spin–orbit coupling, in VASP, 2 runs (4 to 32 atoms): 29 to 451 s each on 16 vCPUs (Intel Xeon).", "r²SCAN relaxation of the superlattice in VASP (96 atoms): 738 s on 60 vCPUs (AMD EPYC)."]}